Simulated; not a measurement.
{"formula": "NiGaS2", "space_group": "I2_12_12_1", "property": "magnetic ground state among collinear orders", "method": {"name": "r²SCAN", "program": "dft", "known_error": "On metals of V to Ni other than oxides and halides in our tests, it told rightly whether a magnet has a net moment or is an antiferromagnet in 82 of 96, made strong magnets' net moments 14% too large on average, and gave moments to 13 of 22 that have no magnetic order. Its competing phases and elements may have used any of our builds. Put on one zero, their energies agreed within 0.13 meV per atom in nine of ten, but about one magnetic run in fifty ended in another state."}, "notes": ["The moments are spins alone, and a site's is that within a sphere whose radius is about 0.4 of its atom's shortest bond.", "A label such as S1 counts that element's sites, in the structure's order.", "Without a U, r²SCAN can turn an insulating sulfide or selenide with moments into a metal, as r²SCAN did GaV₄S₈ in our tests, though most such metals had no gap in HSE06 either.", "r²SCAN can give a metal moments that are too large, or that the real one lacks, and can choose the wrong order."], "caution": "Some of these results are doubtful; see the notes after them.", "structure": {"cell": {"a": 5.136, "b": 5.424, "c": 10.315}, "sites": [["Ni", "4c", 0, 0.25, 0.1147], ["Ga", "4c", 0, 0.25, 0.6283], ["S", "4a", 0.7688, 0, 0.25], ["S", "4b", 0.25, 0.9999, 0]], "relaxed_in": "r²SCAN", "starting_structure": "a calculated one from the Alexandria database"}, "values": {"magnetic_order": "ferromagnetic", "kind_of_order_is_decided_in_this_method": true, "net_moment_μB_per_formula_unit": 1.0, "magnetisation_T": 0.16, "site_moments_μB": {"Ni": 0.88, "S1": 0.06, "S2": 0.04}, "spin_polarisation_at_fermi_level_percent": -100, "whole_band_gap_of_the_insulating_spin_eV": 1.25, "list_of_orders_from_another_structure_or_filling": [{"order": "parallel spins", "energy_meV_per_magnetic_atom": 0}, {"order": "spins opposed in 1/4 of the Ni–Ni pairs at 3.68 Å and half at 5.29 Å", "energy_meV_per_magnetic_atom": 16.6}, {"order": "spins opposed in half of the Ni–Ni pairs at 3.68 Å and none at 5.29 Å", "energy_meV_per_magnetic_atom": 23}, {"order": "spins opposed in half of the Ni–Ni pairs at 3.68 Å and all at 5.29 Å", "energy_meV_per_magnetic_atom": 40}, {"order": "spins opposed in all of the Ni–Ni pairs at 3.68 Å and none at 5.29 Å (0.7 μB on Ni)", "energy_meV_per_magnetic_atom": 97}]}, "ground_state": {"method": "r²SCAN", "program": "dft", "energy_above_hull_meV_per_atom": 48}, "notes_on_the_results": {"notes": ["By their coarse meshes of k-points, the list's energies can be several meV off.", "The runs in the list of orders had another structure, spin state or filling of the orbitals than the ground state, so their energies don't measure the coupling of its spins.", "The polarisation is averaged over about 0.1 eV, and is negative since it favours the minority spin.", "The crystal's relaxation began in space group I-42d with 8 atoms in the primitive cell, and didn't keep that symmetry.", "This is the lowest state found from seven collinear starts. The list's distances and energies, per Ni, are from rougher runs with fewer k-points, on the structure to which parallel spins first relaxed. With the two compared states relaxed and with the full k-points, the best other state lies 4.8 meV per Ni higher. The list leaves out further states, from +72 up.", "Parallel spins gain 33 meV per Ni by a distortion that changes the crystal's symmetry, to which an opposed order led, and the comparison allows for that.", "It is a half-metal, with its gap in the majority spin."]}}